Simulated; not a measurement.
{"formula": "Cs2NaTbCl6", "space_group": "Fm-3m", "property": "Seebeck coefficient against doping and temperature", "of": {"carriers": "electrons"}, "method": {"name": "Boltzmann equation at a constant relaxation time, on r²SCAN's bands with spin–orbit coupling and without rVV10", "program": "VASP 6.6.1 and BoltzTraP2 26.3.1", "known_error": "In our only tests with gaps over 1 eV in r²SCAN, on three oxides and TiCoSb, whose gaps reach 2.2 eV, it fell short of all 14 measured coefficients, typically by a third."}, "notes": ["The bands are VASP's, with its own PAW files, since our DFT code can't give spin–orbit coupling with the PAW files that we made to hold 4f in the core. So their gap without the coupling can differ from the ground state's.", "BoltzTraP2 interpolated the bands from 29 k-points that symmetry leaves distinct, and misses further points near the edges by about 1 meV.", "Each mass is that of one parabolic band with as many electrons and the same conductivity or Seebeck coefficient.", "While one sign of carrier conducts, the coefficient depends on how the relaxation time changes with energy, and not on its length. The second set of values has scattering in proportion to the density of states, which in doped crystals missed measurements by more, nearly always falling short, and sometimes had the wrong sign.", "Doping only moves the Fermi level in the static crystal's bands, which is crude at 10²¹ per cm³. Phonon drag and polarons are left out, and whether the crystal can be so doped or so heated isn't calculated.", "The remaining notes are on the crystal's structure and ground state.", "Tb is calculated as trivalent, with its 4f electrons held in the core, so their moment and levels are left out. Its PAW file is pslibrary's, regenerated with an added f projector that was set by agreement with VASP.", "The gap in r²SCAN+rVV10 is usually too narrow, but the 4f levels that are left out, above all Pr's and Tb's, can really lie inside a wide gap, and make the real one narrower still."], "caution": "Some of these results are doubtful; see the notes after them.", "structure": {"cell": {"a": 10.658}, "sites": [["Cs", "8c", 0.25, 0.25, 0.25], ["Na", "4a", 0, 0, 0], ["Tb", "4b", 0.5, 0.5, 0.5], ["Cl", "24e", 0.2535, 0, 0]], "relaxed_in": "r²SCAN+rVV10", "starting_structure": "a calculated one from the Materials Project"}, "values": {"net_doping_per_cm3": [1e+18, 1e+19, 1e+20, 1e+21], "seebeck_coefficient_microvolt_per_K": {"300 K": [-619, -422, -232, -92], "600 K": [-724, -526, -330, -152], "900 K": [-774, -576, -379, -188]}, "seebeck_coefficient_with_scattering_by_density_of_states_microvolt_per_K": {"300 K": [-547, -350, -164, -28], "600 K": [-647, -449, -254, -81], "900 K": [-708, -510, -313, -129]}, "conductivity_over_relaxation_time_1e18_per_ohm_m_s": {"300 K": [0.016, 0.16, 1.6, 13], "600 K": [0.013, 0.12, 1.2, 10], "900 K": [0.0095, 0.095, 0.93, 8.3]}, "fermi_level_above_the_conduction_band_bottom_eV": {"300 K": [-0.12, -0.06, 0.01, 0.11], "600 K": [-0.31, -0.19, -0.07, 0.08], "900 K": [-0.53, -0.35, -0.17, 0.03]}, "conductivity_mass_in_electron_masses": {"300 K": [1.7, 1.7, 1.8, 2.2], "600 K": [2.2, 2.3, 2.3, 2.7], "900 K": [3.0, 3.0, 3.0, 3.4]}, "seebeck_mass_in_electron_masses": {"300 K": [2.6, 2.7, 2.7, 3.3], "600 K": [3.0, 3.0, 3.0, 3.1], "900 K": [2.9, 2.9, 2.9, 2.9]}, "highest_power_factor_over_relaxation_time_1e10_W_per_m_K2_s": {"300 K": 11, "600 K": 24, "900 K": 29}, "doping_at_that_power_factor_per_cm3": {"300 K": 5e+20, "600 K": 8e+20, "900 K": 1e+21}, "seebeck_coefficient_at_that_power_factor_microvolt_per_K": {"300 K": -121, "600 K": -165, "900 K": -188}, "gap_of_these_bands_eV": 5.64}, "ground_state": {"method": "r²SCAN+rVV10", "program": "our DFT code", "energy_above_hull_meV_per_atom": 0, "magnetic_order_without_4f_moments": "none"}, "notes_on_the_results": {"notes": ["The bands have a gap of 5.64 eV, against a gap of 5.72 eV without spin–orbit coupling. The 4f electrons of Tb are held in the core. That leaves out their moments, which would scatter the carriers, and their levels, which may lie in the gap and trap them.", "Within 0.3 eV of their bottom, the conduction bands have minima at Γ (one valley, shared by 2 bands) and at Γ (one valley, 0.15 eV higher).", "The highest power factor is sought among the dopings of 10¹⁷ to 10²¹ per cm³ that give the coefficient the carriers' own sign, and leave the Fermi level within 0.5 eV of the gap. At 900 K it is still rising at one of those limits."]}, "run_times": {"this_property": ["VASP, r²SCAN single point, 2 runs (10 atoms): 65 s (16 k-points, light settings) and 2.4 min (4×4×4 k-mesh) on 4 vCPUs (AMD EPYC).", "VASP, r²SCAN single point with band energies (10 atoms, 3×3×3 k-mesh, bands at 22 k-points): 2.4 min on 16 vCPUs (AMD EPYC).", "VASP, r²SCAN+SOC single point with band energies, 2 runs (10 atoms, 3×3×3 k-mesh): 11 min (bands at 10 k-points) and 17 min (bands at 39 k-points) on 16 vCPUs (AMD EPYC).", "BoltzTraP2, band interpolation and Boltzmann transport (10 atoms, 15 bands, 29 irreducible k-points): 6 s on 4 vCPUs (Intel Xeon).", "BoltzTraP2, band interpolation and search for valleys (10 atoms, 15 bands, 29 irreducible k-points): 3 s on 4 vCPUs (Intel Xeon).", "Together these used 8.4 vCPU-hours."]}}